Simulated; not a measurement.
{"formula": "MnCoRuAl", "space_group": "F-43m", "property": "magnetic moments under pressure", "method": {"name": "r²SCAN, from cells of slightly less and more volume with the shape and atoms relaxed, at 0 K", "program": "dft", "known_error": "In our tests of r²SCAN on three strongly magnetic metals, the net moment's fall with pressure was within 12% of the measured one in two of them, but three times too small in YFe₂, and in 29 crystals whose d ln m/d ln V was 1 or more, another meta-GGA found no magnetic order in half, and typically differed by a factor of two in the rest."}, "notes": ["The remaining notes are on the crystal's structure and ground state.", "r²SCAN puts the magnetic metals Cr, Fe and Co too low in energy beside many of their compounds, so one that has been made can seem unstable, most of all where that element is among its competing phases.", "r²SCAN can give a metal moments that are too large, or that the real one lacks, and can choose the wrong order."], "caution": "The crystal's structure or ground state is in some doubt; see the notes after the results.", "values": {"log_moment_slope_with_log_volume": 1.1, "hydrostatic_bulk_modulus_GPa": 180}, "structure": {"cell": {"a": 5.863}, "sites": [["Mn", "4a", 0, 0, 0], ["Co", "4c", 0.25, 0.25, 0.25], ["Ru", "4d", 0.75, 0.75, 0.75], ["Al", "4b", 0.5, 0.5, 0.5]], "relaxed_in": "r²SCAN", "starting_structure": "a calculated one from the Open Quantum Materials Database"}, "ground_state": {"method": "r²SCAN", "program": "dft", "energy_above_hull_meV_per_atom": 47, "magnetic_order": "antiferromagnetic"}, "notes_on_the_results": {"notes": ["With 2% less and more volume (steps of 0.02 in ln V), and the shape and atoms relaxed, in the same magnetic order, the pressure changes by +3.78 and −3.43 GPa, which is a bulk modulus of 180 GPa.", "The integral of the spin density's size, which is 1.30 μB per atom, changes by −2.22% when squeezed and by +2.19% when stretched, so d ln m/d ln V is 1.10.", "The remaining notes are on the crystal's structure and ground state.", "In its magnetic order, a distortion strains the crystal by up to 0.8% and shifts atoms by up to 0.04 Å, which is averaged out in the structure that is given."]}, "run_times": {"this_property": ["r²SCAN relaxation in a fixed cell, 5 runs (8 atoms, 864 k-points, spin-polarised): from 15 s to 34 s (both of those: 4 steps) on 16 vCPUs, summing to 2.0 min."]}}